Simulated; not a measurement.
{"formula": "CdGa2I2Br2", "space_group": "C2/m", "property": "orbital make-up of the electronic states", "method": {"name": "r²SCAN+rVV10, with Löwdin's projections of the states", "program": "our DFT code", "known_error": "In our tests on 61 crystals, our DFT code and VASP agreed within 0.05 eV on a centre and 1 point on a share nine times in ten, but another choice of orbitals often changes a share by 10 to 60% of itself, and typically moves a centre by 0.1 eV, or by 0.3 for an early metal's d and 0.7 for a metal's p."}, "notes": ["Our DFT code projects the states on free atoms' orbitals, made orthogonal by Löwdin's method, and our own script averages over energy, so counts and shares are approximate.", "A shell's centre is the mean energy of the middle 80% of its filled states, over all its element's atoms, and its marks are the means around their 10% and 90% points. Its count includes its share of the bonds, so a formally empty shell has one too.", "In our tests against measurement (in arXiv:1505.05245 and arXiv:2007.11150), r²SCAN put the d states of Zn and Cd 1.6 to 3.2 eV too high.", "Energies are from the valence-band top, and states are counted down to −17 eV. A shell may have gaps between its marks, so its centre is a mean and needn't be a level. Weight in a distant band can pull a mark far out, and the centre too.", "The shares of the highest filled and the lowest empty state are means over any states that are degenerate with them. Those within 0.3 eV can differ, since a flatter band nearby can outweigh that state.", "These states are calculated without spin–orbit coupling, which would split Br 4p and I 5p.", "The remaining notes are on the crystal's structure and ground state.", "The gap of a halide in r²SCAN+rVV10 is typically 25 to 35% too narrow, by our tests."], "caution": "Some of these results are doubtful; see the notes after them.", "values": {"filled_shells": {"Cd 4d": {"electrons_per_atom": 10.0, "centre_eV": -8.19, "lower_mark_eV": -8.3, "upper_mark_eV": -8.1}, "Ga 4s": {"electrons_per_atom": 1.9, "centre_eV": -3.19, "lower_mark_eV": -5.3, "upper_mark_eV": -0.3}, "Ga 4p": {"electrons_per_atom": 1.0, "centre_eV": null, "lower_mark_eV": null, "upper_mark_eV": -1.2}, "I 5p": {"electrons_per_atom": 5.4, "centre_eV": -1.81, "lower_mark_eV": -3.9, "upper_mark_eV": -0.6}, "Br 4p": {"electrons_per_atom": 5.4, "centre_eV": -2.6, "lower_mark_eV": -4.9, "upper_mark_eV": -0.9}}, "shares_within_0.3_eV_of_the_valence_band_top_percent": {"I 5p": 38, "Ga 4s": 32, "Br 4p": 25, "Ga 4p": 2, "Cd 4d": 1, "the rest": 2}, "shares_within_0.3_eV_of_the_conduction_band_bottom_percent": {"Ga 4p": 25, "I 5p": 15, "Br 4p": 5, "Ga 4s": 1, "the rest": 53}, "shares_of_the_highest_filled_state_percent": {"I 5p": 51, "Ga 4s": 27, "Br 4p": 19, "Ga 4p": 2, "Cd 4d": 1, "the rest": 1}, "shares_of_the_lowest_empty_state_percent": {"Ga 4p": 25, "I 5p": 12, "Br 4p": 7, "the rest": 56}}, "structure": {"cell": {"a": 14.702, "b": 4.237, "c": 8.441, "beta": 120.39}, "sites": [["Cd", "2a", 0, 0, 0], ["Ga", "4i", 0.1308, 0, 0.5391], ["I", "4i", 0.4513, 0, 0.1933], ["Br", "4i", 0.2101, 0, 0.2892]], "relaxed_in": "r²SCAN+rVV10", "starting_structure": "a calculated one from the Alexandria database"}, "ground_state": {"method": "r²SCAN+rVV10", "program": "our DFT code", "energy_above_hull_meV_per_atom": 91, "magnetic_order": "none"}, "notes_on_the_results": {"notes": ["Part of Ga 4p lies far down, among the s bands, which pull its lower mark down to −14.0 eV, and can pull its centre too, which comes out at −4.21 eV, so neither is given as a value.", "The rest of the states lies in shells that aren't named, such as most elements' outer s, or in no orbital, as between the atoms. At the conduction-band bottom it is so large that the named shells are a poor description. Most metals' empty p shells aren't projected on, so their neighbours' counts and shares take in part of that weight."]}, "run_times": {"this_property": ["Our DFT code, r²SCAN+rVV10 single point with density of states (7 atoms, 6×6×6 k-mesh, 14×14×14 k-mesh for the density of states): 46 s on 16 vCPUs (Intel Xeon)."]}}